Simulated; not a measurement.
{"formula": "SrNi3Zn9", "space_group": "C2/m", "property": "optical response and colour of a metal", "method": {"name": "r²SCAN", "program": "dft", "known_error": "In our tests on 21 metals, its reflectance near 633 nm missed the measured one by 4 percentage points in the median, but by 19 to 28 in copper, TiN and AuAl₂, and in an earlier test by 38 in VN."}, "notes": ["The spectrum is that of independent particles, without local fields or spin–orbit coupling. The free electrons' damping isn't calculated, but taken as 0.1 eV. The transitions between bands are smeared by 0.1 eV, and their lifetimes, which would smooth peaks and dips, are left out.", "A reflectance is a flat surface's at normal incidence, and the colour is that of its mirror reflection in daylight. They and ε are means over polarisations. The film is free-standing and has that mean ε, and the sunlight is AM1.5G. The sphere is far smaller than the wavelength, and a value for a range is a mean over photon energy.", "The lowest plasmon is taken as the first energy at which ε₁ rises through zero with an ε₂ under 2, or under 5 if that zero is sharp. The strongest peak of energy loss can lie far higher. Over 8 eV ε₁ often grazes zero, so the plasmon can be many eV wide, and another zero could have counted. Its energy hasn't been tested against measurement."], "values": {"unscreened_plasma_energy_of_free_electrons_eV": 4.58, "least_unscreened_plasma_energy_over_polarisations_eV": 4.16, "polarisation_of_plasmon_and_onset": "in the direction in which the crystal conducts best", "lowest_plasmon_eV": 12.39, "interband_onset_eV": null, "reflectance_percent": {"450 nm": 61, "550 nm": 59, "633 nm": 59, "650 nm": 60}, "permittivity_at_633_nm": {"ε1": -5.0, "ε2": 19}, "interband_ε2": {"0.5 eV": 117, "0.75 eV": 58, "1 eV": 36, "1.25 eV": 26, "1.5 eV": 20, "2 eV": 19, "3 eV": 13, "5 eV": 5.9}, "plasmonic_quality_−ε1/ε2_at_633_nm": 0.26, "colour_CIELAB": {"L*": 82, "a*": 0, "b*": -1, "C*": 1}, "sunlight_absorbed_by_an_opaque_piece_percent": 32, "daylight_through_a_10_nm_film_percent": 22, "width_of_hyperbolic_range_eV": 0.0, "absorption_of_a_small_sphere_in_water_um2_per_um3": {"400 to 700 nm": 15, "700 to 1350 nm": 4.6}, "mean_interband_ε2_from_800_to_2500_nm": 45}, "structure": {"cell": {"a": 4.951, "b": 12.487, "c": 6.673, "beta": 112.72}, "sites": [["Sr", "2a", 0, 0, 0], ["Ni", "2d", 0, 0.5, 0.5], ["Ni", "4e", 0.25, 0.25, 0], ["Zn", "2c", 0, 0, 0.5], ["Zn", "8j", 0.1122, 0.3809, 0.2279], ["Zn", "8j", 0.1868, 0.1776, 0.3409]], "relaxed_in": "r²SCAN", "starting_structure": "a calculated one from the Alexandria database"}, "ground_state": {"method": "r²SCAN", "program": "dft", "energy_above_hull_meV_per_atom": 44, "magnetic_order": "none"}, "notes_on_the_results": {"notes": ["The free electrons' plasma energy is 4.58 eV (5.2 at 34° from c, 4.3 along b and 4.2 at 11° from a). The plasmon is given for light polarised in the direction in which the crystal conducts best. With the transitions between bands, the lowest plasmon lies at 12.39 eV, where that polarisation's ε₁ rises through zero and ε₂, with the free electrons' part, is 1.0.", "For light polarised in the direction in which the crystal conducts best, the ε₂ of the transitions between bands is already over 1 at 0.3 eV, the lowest energy that is looked at, so no onset is given. A clear window, in which it stays under 1 just above the plasmon, is looked for only where the plasmon lies under 5 eV.", "At 633 nm, depending on the polarisation, the reflectance runs from 57 to 62%, a contrast of 4 points by the unrounded values.", "The absorption of a small sphere of it in water has no strong, clear peak between 0.5 and 5 eV, but rises to 90 μm² per μm³ by 5 eV. The sphere's plasmon needs ε₁ near −3.5 and a small ε₂."]}, "run_times": {"this_property": ["r²SCAN single point with independent-particle optics (13 atoms, 375 k-points, 166 bands, k·p interpolation between the k-points): 80 s on 16 vCPUs (AMD EPYC)."]}}